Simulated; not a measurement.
{"formula": "Sr2CaS3", "space_group": "P-3m1", "property": "Seebeck coefficient against doping and temperature", "of": {"carriers": "holes"}, "method": {"name": "Boltzmann equation at a constant relaxation time, on HSE06's bands with spin–orbit coupling, as our own script fitted them to its levels and r²SCAN's", "program": "The DFT code and BoltzTraP2 26.3.1", "known_error": "In our only tests with gaps over 1 eV in r²SCAN, on three oxides and TiCoSb, whose gaps reach 2.2 eV, it fell short of all 14 measured coefficients, typically by a third. Our checks add no k-points between the lines that a note describes, so a value can occasionally be off by several times what they show, above all where many bands cross near an edge, as in a supercell."}, "notes": ["Each mass is that of one parabolic band with as many holes and the same conductivity or Seebeck coefficient.", "The values without an axis are for grains of all orientations side by side.", "While one sign of carrier conducts, the coefficient depends on how the relaxation time changes with energy, and not on its length. The second set of values has scattering in proportion to the density of states, which in doped crystals missed measurements by more, nearly always falling short, and sometimes had the wrong sign.", "Doping only moves the Fermi level in the static crystal's bands, which is crude at 10²¹ per cm³. Phonon drag and polarons are left out, and whether the crystal can be so doped or so heated isn't calculated.", "The remaining notes are on the crystal's structure and ground state.", "The gap in r²SCAN+rVV10 is typically 20 to 30% too narrow, by our tests."], "caution": "Some of these results are doubtful; see the notes after them.", "values": {"net_doping_per_cm3": [1e+18, 1e+19, 1e+20, 1e+21], "seebeck_coefficient_microvolt_per_K": {"300 K": [525, 330, 157, 60], "600 K": [642, 444, 256, 106], "900 K": [708, 510, 316, 146]}, "seebeck_coefficient_with_scattering_by_density_of_states_microvolt_per_K": {"300 K": [447, 256, 96, 27], "600 K": [558, 361, 177, 51], "900 K": [624, 426, 234, 78]}, "seebeck_coefficient_by_axis_microvolt_per_K": {"a": {"300 K": [528, 332, 158, 61], "600 K": [645, 448, 259, 112], "900 K": [714, 516, 322, 152]}, "c": {"300 K": [521, 327, 156, 56], "600 K": [635, 438, 249, 92], "900 K": [696, 498, 304, 131]}}, "conductivity_over_relaxation_time_1e18_per_ohm_m_s": {"300 K": [0.032, 0.31, 2.9, 25], "600 K": [0.028, 0.28, 2.7, 24], "900 K": [0.025, 0.25, 2.5, 22]}, "conductivity_over_relaxation_time_by_axis_1e18_per_ohm_m_s": {"a": {"300 K": [0.031, 0.31, 2.9, 25], "600 K": [0.028, 0.28, 2.7, 25], "900 K": [0.025, 0.25, 2.5, 23]}, "c": {"300 K": [0.033, 0.33, 3.0, 25], "600 K": [0.028, 0.28, 2.7, 23], "900 K": [0.024, 0.24, 2.4, 20]}}, "fermi_level_below_the_valence_band_top_eV": {"300 K": [-0.09, -0.02, 0.05, 0.22], "600 K": [-0.24, -0.12, 0.01, 0.2], "900 K": [-0.43, -0.25, -0.06, 0.17]}, "conductivity_mass_in_electron_masses": {"300 K": [0.89, 0.9, 0.96, 1.1], "600 K": [1.0, 1.0, 1.0, 1.2], "900 K": [1.1, 1.1, 1.1, 1.3]}, "seebeck_mass_in_electron_masses": {"300 K": [1.3, 1.3, 1.4, 2.0], "600 K": [1.6, 1.6, 1.7, 1.9], "900 K": [1.8, 1.8, 1.8, 1.9]}, "highest_power_factor_over_relaxation_time_1e10_W_per_m_K2_s": {"300 K": 9.2, "600 K": 27, "900 K": 47}, "doping_at_that_power_factor_per_cm3": {"300 K": 7e+20, "600 K": 7e+20, "900 K": 1e+21}, "seebeck_coefficient_at_that_power_factor_microvolt_per_K": {"300 K": 71, "600 K": 125, "900 K": 146}, "with_a_coefficient_of_at_least_100_microvolt_per_K": {"highest_power_factor_over_relaxation_time_1e10_W_per_m_K2_s": {"300 K": 8.5}, "doping_at_that_power_factor_per_cm3": {"300 K": 3e+20}, "seebeck_coefficient_at_that_power_factor_microvolt_per_K": {"300 K": 101}}, "gap_of_these_bands_eV": 3.36}, "structure": {"cell": {"a": 4.173, "c": 10.232}, "sites": [["Sr", "2d", "1/3", "2/3", 0.3278], ["Ca", "1a", 0, 0, 0], ["S", "1b", 0, 0, 0.5], ["S", "2d", "1/3", "2/3", 0.845]], "relaxed_in": "r²SCAN+rVV10", "starting_structure": "a calculated one from the Open Quantum Materials Database"}, "ground_state": {"method": "r²SCAN+rVV10", "program": "dft", "energy_above_hull_meV_per_atom": 12, "magnetic_order": "none"}, "notes_on_the_results": {"notes": ["The bands are r²SCAN's, corrected by a fit to HSE06's own levels at 58 k-points. Near the edges the fit misses a point that is left out of it by about 1 meV, on average.", "The bands have a gap of 3.36 eV, against a gap of 2.80 eV in r²SCAN with spin–orbit coupling.", "Within 0.3 eV of their top, the valence bands have maxima at Γ (one valley), at Γ (one valley, 0.02 eV lower) and at Γ (one valley, 0.12 eV lower).", "The sums count the calculated bands' states within 1.2 eV of the band edges, with BoltzTraP2's limit on the Fermi function's argument (fd._FD_XMAX) set to 60. For the second set, our script finds the mean squared velocity at each energy in bins of 0.005 meV, on up to eight randomly shifted k-meshes.", "BoltzTraP2 interpolated the bands from 524 k-points that symmetry leaves distinct, and misses further points near the edges by about 2 meV. The crystal's lattice planes lie up to 10.2 Å apart, so each k-point near a band edge was put on a line of 12 across the zone, at right angles to those planes. As a check, the sums were repeated with lines of half as many, and with a Fourier series that is smoother from one line to the next, each time with other random shifts. That changes the given tables of Seebeck coefficients and conductivities by 4% or less, with a coefficient's size taken as at least 86 μV/K and at most 500.", "The highest power factor is sought among the dopings of 10¹⁷ to 10²¹ per cm³ that give the coefficient the carriers' own sign, and leave the Fermi level within 0.5 eV of the gap. At 900 K it is still rising at one of those limits. At 300 K its coefficient is under 100 μV/K in size, so the carriers' own conduction of heat would leave a poor thermoelectric."]}, "run_times": {"this_property": ["r²SCAN single point, 2 runs (6 atoms): 5 s (72 k-points) and 6 s (243 k-points) on 4 vCPUs (AMD EPYC).", "r²SCAN single point with band energies, 2 runs (6 atoms, 72 k-points): 6 s (bands at 11 k-points) and 8 s (bands at 58 k-points) on 4 vCPUs (AMD EPYC).", "r²SCAN+SOC single point with band energies, 3 runs (6 atoms, 72 k-points): from 8 s (bands at 31 k-points) to 12 s (bands at 118 k-points) on 16 vCPUs, summing to 31 s.", "r²SCAN+SOC single point with band energies (6 atoms, 72 k-points, bands at 10 k-points): 12 s on 4 vCPUs (AMD EPYC).", "Gaussian-process model of a hybrid's correction to the bands, 3 runs: 1 to 2 s each on 4 vCPUs (Intel Xeon), summing to 4 s.", "HSE06+SOC single point with band energies, 2 runs (6 atoms, 50 k-points, light settings): 60 s (bands at 20 k-points) and 92 s (bands at 28 k-points) on 16 vCPUs (AMD EPYC).", "r²SCAN+SOC single point with band energies, 2 runs (6 atoms, 72 k-points): 68 s (bands at 155 k-points) and 70 s (bands at 156 k-points) on 16 vCPUs (Intel Xeon).", "BoltzTraP2, band interpolation and Boltzmann transport, 3 runs (6 atoms, 9 bands): from 16 s to 20 s (both of those: 524 irreducible k-points) on 4 vCPUs (AMD EPYC), summing to 54 s.", "BoltzTraP2, band interpolation and search for valleys (6 atoms, 9 bands, 219 irreducible k-points): 3 s on 4 vCPUs (AMD EPYC).", "Together these used 92 vCPU-minutes."]}}